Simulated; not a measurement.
{"formula": "Bi6TiO8(PO4)2", "space_group": "C2", "property": "orbital make-up of the electronic states", "method": {"name": "r²SCAN, with Löwdin's projections of the states", "program": "our DFT code", "known_error": "In our tests on 61 crystals, our DFT code and VASP agreed within 0.05 eV on a centre and 1 point on a share nine times in ten, but another choice of orbitals often changes a share by 10 to 60% of itself, and typically moves a centre by 0.1 eV, or by 0.3 for an early metal's d and 0.7 for a metal's p."}, "notes": ["Our DFT code projects the states on free atoms' orbitals, made orthogonal by Löwdin's method, and our own script averages over energy, so counts and shares are approximate.", "A shell's centre is the mean energy of the middle 80% of its filled states, over all its element's atoms, and its marks are the means around their 10% and 90% points. Its count includes its share of the bonds, so a formally empty shell has one too.", "What a shell has below the lowest energy that is counted, as in the 2s bands of N, O and F, is left out, so its count can be short.", "Energies are from the valence-band top, and states are counted down to −12 eV, or −17 for Bi 6s. A shell may have gaps between its marks, so its centre is a mean and needn't be a level. Weight in a distant band can pull a mark far out, and the centre too.", "The shares of the highest filled and the lowest empty state are means over any states that are degenerate with them. Those within 0.3 eV can differ, since a flatter band nearby can outweigh that state.", "The rest of the states lies in shells that aren't named, such as most elements' outer s, or in no orbital, as between the atoms. Most metals' empty p shells aren't projected on, so their neighbours' counts and shares take in part of that weight.", "These states are calculated without spin–orbit coupling, which would split Bi 6p."], "structure": {"cell": {"a": 15.32, "b": 5.401, "c": 11.311, "beta": 132.47}, "sites": [["Bi", "4c", 0.0108, 0, 0.6779], ["Bi", "4c", 0.161, 0.4523, 0.9857], ["Bi", "4c", 0.1615, 0.4982, 0.6524], ["Ti", "2a", 0, 0.0185, 0], ["P", "4c", 0.1421, 0.5344, 0.2712], ["O", "2b", 0, 0.254, 0.5], ["O", "2b", 0, 0.7428, 0.5], ["O", "4c", 0.0671, 0.5187, 0.3156], ["O", "4c", 0.0878, 0.0715, 0.9439], ["O", "4c", 0.1017, 0.7726, 0.1633], ["O", "4c", 0.1143, 0.3101, 0.1638], ["O", "4c", 0.1681, 0.2652, 0.8178], ["O", "4c", 0.1725, 0.7612, 0.8224], ["O", "4c", 0.2253, 0.0567, 0.5912]], "relaxed_in": "r²SCAN", "starting_structure": "a calculated one from the Materials Project"}, "values": {"filled_shells": {"Bi 6s": {"electrons_per_atom": 1.8, "centre_eV": -7.86, "lower_mark_eV": -9.8, "upper_mark_eV": -0.8}, "Bi 6p": {"electrons_per_atom": 1.3, "centre_eV": -3.33, "lower_mark_eV": -5.2, "upper_mark_eV": -1.0}, "Ti 3d": {"electrons_per_atom": 2.0, "centre_eV": -3.42, "lower_mark_eV": -6.9, "upper_mark_eV": -1.2}, "P 3p": {"electrons_per_atom": 1.1, "centre_eV": -5.13, "lower_mark_eV": -6.4, "upper_mark_eV": -2.5}, "O 2p": {"electrons_per_atom": 5.0, "centre_eV": -2.6, "lower_mark_eV": -6.2, "upper_mark_eV": -0.6}}, "shares_within_0.3_eV_of_the_valence_band_top_percent": {"O 2p": 78, "Bi 6s": 14, "Bi 6p": 5, "Ti 3d": 1, "the rest": 2}, "shares_within_0.3_eV_of_the_conduction_band_bottom_percent": {"Ti 3d": 84, "O 2p": 11, "P 3p": 2, "Bi 6p": 1, "the rest": 2}, "shares_of_the_highest_filled_state_percent": {"O 2p": 77, "Bi 6s": 16, "Bi 6p": 5, "the rest": 3}, "shares_of_the_lowest_empty_state_percent": {"Ti 3d": 84, "O 2p": 8, "P 3p": 2, "Bi 6p": 2, "the rest": 3}}, "ground_state": {"method": "r²SCAN", "program": "our DFT code", "energy_above_hull_meV_per_atom": 0, "magnetic_order": "none"}, "notes_on_the_results": {"notes": ["The remaining notes are on the crystal's structure and ground state.", "Without spin–orbit coupling, a wide gap in r²SCAN of an oxide of Bi is typically within about 10% of the measured edge of absorption."]}, "run_times": {"this_property": ["Our DFT code, r²SCAN single point with density of states (25 atoms, 5×5×5 k-mesh, 12×12×12 k-mesh for the density of states): 4.0 min on 16 vCPUs (AMD EPYC)."]}}